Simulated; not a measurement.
{"formula": "Ti4Fe8GeSi3", "space_group": "R-3m", "property": "effective masses", "method": {"name": "r²SCAN without spin–orbit coupling or phonons, as the bare bands' conductivity masses, averaged over each edge's carriers at 300 K", "program": "The DFT code and BoltzTraP2 26.3.1", "known_error": "We have no test on the edges of a gap that may lie between d levels, whose masses depend strongly on the functional."}, "notes": ["A carrier's mass is the harmonic mean over directions.", "The distance to the next band is the least at one k-point, among the states within 0.1 eV of the edge.", "Spin–orbit coupling splits a degenerate valence top, and can make the holes' density-of-states mass lighter.", "The calculated cell is nearly 4 copies of a smaller one. That folds the bands, so the next band can be the same one, brought from another wavevector.", "The remaining notes are on the crystal's structure and ground state.", "r²SCAN puts the magnetic metals Cr, Fe and Co too low in energy beside many of their compounds, so one that has been made can seem unstable, most of all where that element is among its competing phases.", "In an intermetallic compound, boride, carbide or silicide of a transition metal, the gap in r²SCAN can be too wide as well as too narrow."], "caution": "Some of these results are doubtful; see the notes after them.", "values": {"electron_mass_mₑ": 2.1, "electron_masses_by_direction_mₑ": {"in the ab plane": 2.1, "along c": 2.1}, "electron_density_of_states_mass_mₑ": 9.1, "effective_density_of_conduction_states_at_300_K_per_cm3": 6.9e+20, "distance_to_the_next_conduction_band_eV": 0.0, "hole_mass_mₑ": 0.61, "hole_masses_by_direction_mₑ": {"in the ab plane": 0.6, "along c": 0.62}, "hole_density_of_states_mass_mₑ": 1.1, "effective_density_of_valence_states_at_300_K_per_cm3": 2.8e+19, "distance_to_the_next_valence_band_eV": 0.0}, "structure": {"cell": {"a": 4.007, "c": 39.273}, "sites": [["Ti", "6c", 0, 0, 0.1253], ["Ti", "6c", 0, 0, 0.3756], ["Fe", "6c", 0, 0, 0.0636], ["Fe", "6c", 0, 0, 0.1874], ["Fe", "6c", 0, 0, 0.3116], ["Fe", "6c", 0, 0, 0.4378], ["Ge", "3a", 0, 0, 0], ["Si", "3b", 0, 0, 0.5], ["Si", "6c", 0, 0, 0.2495]], "relaxed_in": "r²SCAN", "starting_structure": "a guess, made by putting other elements into another crystal's structure, and relaxing or resizing it with learned potentials"}, "ground_state": {"method": "r²SCAN", "program": "dft", "energy_above_hull_meV_per_atom": 25, "magnetic_order": "none"}, "notes_on_the_results": {"notes": ["Two bands meet at the valence top, to within 5 meV.", "The gap of these bands, 0.71 eV, is well under HSE06's with spin–orbit coupling, 1.88, but HSE06 can overstate the gaps of such compounds, so either may be the nearer."]}, "run_times": {"this_property": ["r²SCAN single point with band energies, 2 runs (16 atoms, 128 k-points): 14 s (bands at 20 k-points) and 17 s (bands at 48 k-points) on 4 vCPUs (AMD EPYC).", "r²SCAN single point with band energies, 4 runs (16 atoms, 128 k-points): from 11 s to 30 s (both of those: bands at 320 k-points) on 16 vCPUs (AMD EPYC), summing to 79 s.", "BoltzTraP2, band interpolation and Boltzmann transport (16 atoms, 12 bands, 542 irreducible k-points): 31 s on 4 vCPUs (AMD EPYC).", "Together these used 25 vCPU-minutes."]}}